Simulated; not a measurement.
{"formula": "TlLuP2S6", "space_group": "P2_1", "property": "relaxed structure and formation energy", "method": {"name": "r²SCAN", "program": "our DFT code", "known_error": "On compounds other than oxides and halides in our tests, it missed measured formation enthalpies by 0.06 eV per atom and volumes by 1.6% on average. Its competing phases and elements may have used any of our builds. Put on one zero, their energies agreed within 0.13 meV per atom in nine of ten, but about one magnetic run in fifty ended in another state."}, "notes": ["A learned potential took the relaxation's first steps, and DFT finished it. No distortion of lower symmetry was looked for, except any that an order of spins or orbitals brings, so the crystal may be unstable against one.", "The values with spin–orbit coupling rest on a further run, with no atom moved. All the others leave it out. In our tests on six compounds, our DFT code and VASP differed by 0.01 eV per atom on average in the coupling's effect on the formation energy.", "The hull is built from a list of measured and predicted phases of these elements, in the same method. Most of those were relaxed by a learned potential and then loosely by DFT, which in a few left the potential's cell as it was.", "Without spin–orbit coupling, which lowers free atoms of Tl, Pb, Bi and Po, the cohesive energy is too high.", "A label such as P1 counts that element's sites, in the structure's order.", "Our list of phases has no other structure of this formula, so none was compared.", "The gap in r²SCAN is typically 20 to 30% too narrow, by our tests."], "values": {"formation_energy_eV_per_atom": -0.892, "energy_above_hull_meV_per_atom": 0, "cohesive_energy_eV_per_atom": 3.98, "band_gap_eV": 2.57, "gap_is_direct": false, "least_direct_gap_eV": 2.8, "density_g_per_cm3": 4.44, "volume_Å3_per_atom": 23.68, "magnetic_order": "none", "formation_energy_with_spin_orbit_eV_per_atom": -0.873, "band_gap_with_spin_orbit_eV": 2.55, "least_direct_gap_with_spin_orbit_eV": 2.65, "dimensions_of_bonding": 3, "is_polar": true, "nearest_neighbours_Å": {"P–S": 1.98, "Lu–S": 2.78, "Tl–S": 3.17}, "neighbours": {"Tl": "8 S at 3.17 to 3.75 Å [1 more S at 4.03 Å]", "Lu": "8 S at 2.78 to 2.91 Å", "P1 and P2": "3 S at 1.98 to 2.06 Å and 1 P at 2.23 Å", "S1 and S2": "1 P at 2.00 to 2.01 Å, 1 Lu at 2.87 to 2.89 Å and 2 Tl at 3.25 to 3.62 Å", "S3 and S6": "1 P at 2.06 Å and 2 Lu at 2.78 to 2.91 Å", "S4": "1 P at 1.98 Å and 3 Tl (1 at 3.17, 1 at 3.27 and 1 at 3.39 Å)", "S5": "1 P at 2.05 Å, 2 Lu at 2.83 and 2.91 Å and 1 Tl at 3.75 Å"}, "shortest_distances_of_other_pairs_Å": {"Tl–P": 3.73}, "lowest_mixture_of_other_formulas": [{"formula": "Tl2LuP2S7", "space_group": "C2/m", "share_of_atoms": 0.4, "formation_energy_eV_per_atom": -0.86, "structure_is_by_analogy": true}, {"formula": "TlLuP2S7", "space_group": "P2_1/c", "share_of_atoms": 0.367, "formation_energy_eV_per_atom": -0.843, "structure_is_by_analogy": true}, {"formula": "LuPS4", "space_group": "P2_1/c", "share_of_atoms": 0.2, "formation_energy_eV_per_atom": -1.164, "structure_is_from": "the Materials Project"}, {"formula": "P", "share_of_atoms": 0.033}], "energy_above_that_mixture_meV_per_atom": -6}, "structure": {"cell": {"a": 6.433, "b": 7.2, "c": 10.248, "beta": 93.81}, "sites": [["Tl", "2a", 0.1865, 0, 0.5009], ["Lu", "2a", 0.2839, 0.7759, 0.9989], ["P", "2a", 0.1665, 0.289, 0.8333], ["P", "2a", 0.2994, 0.518, 0.7188], ["S", "2a", 0.0937, 0.7235, 0.7404], ["S", "2a", 0.1086, 0.7012, 0.2458], ["S", "2a", 0.1203, 0.4137, 0.0096], ["S", "2a", 0.3357, 0.4317, 0.5385], ["S", "2a", 0.3998, 0.0936, 0.8442], ["S", "2a", 0.4452, 0.0851, 0.1584]], "relaxed_in": "r²SCAN", "before_relaxation": {"source": "a guess, made by putting other elements into another crystal's structure, and relaxing or resizing it with learned potentials", "space_group": "P2_1", "cell": {"a": 6.425, "b": 7.215, "c": 10.208, "beta": 92.98}, "sites": [["Tl", "2a", 0.1804, 0, 0.4981], ["Lu", "2a", 0.2848, 0.7767, 0.9978], ["P", "2a", 0.1678, 0.2889, 0.8329], ["P", "2a", 0.3028, 0.5162, 0.7172], ["S", "2a", 0.0979, 0.7227, 0.7402], ["S", "2a", 0.1067, 0.7005, 0.2451], ["S", "2a", 0.1203, 0.4156, 0.0096], ["S", "2a", 0.341, 0.4293, 0.5362], ["S", "2a", 0.4008, 0.0938, 0.8442], ["S", "2a", 0.4435, 0.0839, 0.1607]]}}, "notes_on_the_results": {"notes": ["Through its 8 S, Tl shares faces with 2 Tl, edges with 1 Lu and 2 P, and corners with 4 Tl, 4 Lu and 4 P. Through its 8 S, Lu shares edges with 1 Tl, 2 Lu and 2 P, and corners with 4 Tl, 2 Lu and 4 P. Through its 3 S, P1 shares edges with 1 Tl and 1 Lu, and corners with 1 Tl and 3 Lu. Through its 3 S, P2 shares edges with 1 Tl and 1 Lu, and corners with 3 Tl and 1 Lu.", "The formation energy is relative to hcp Tl, hcp Lu (ferromagnetic in r²SCAN, unlike the real metal; the moments lower that metal by about 25 meV per Lu atom), black P (measured enthalpies usually start from red P or else from white P, which lies higher) and orthorhombic S₈.", "The relaxed crystal is itself among the listed phases, one built by analogy with a form of TlErP₂Se₆.", "No moments survive from a start with parallel spins.", "The band gap is indirect, from the zone-boundary point k = (0.5, 0, −0.5) to Γ. The least direct gap lies at a point near k = (0.43, 0.03, 0.21). Here k is in the reciprocal axes of the conventional cell."]}, "run_times": {"relaxation_and_ground_state": ["The learned potential PET-MAD, first guess at the structure, which DFT may not use (20 atoms): 13 s on 4 vCPUs (Intel Xeon).", "Our DFT code, r²SCAN single point, 2 runs (20 atoms): 29 s (12 k-points) and 59 s (24 k-points, spin-polarised) on 4 vCPUs (Intel Xeon).", "Our DFT code, r²SCAN relaxation, 2 runs (20 atoms): 28 s (24 k-points, 8 steps) and 32 s (90 k-points, 2 steps) on 16 vCPUs (Intel Xeon).", "Our DFT code, r²SCAN single point with band energies, 3 runs (20 atoms, 24 k-points): from 14 s (bands at 15 k-points) to 32 s (bands at 53 k-points) on 16 vCPUs (Intel Xeon), summing to 76 s.", "Our DFT code, r²SCAN+SOC single point with band energies (20 atoms, 12 k-points, bands at 14 k-points): 49 s on 16 vCPUs (Intel Xeon).", "Together these used 56 vCPU-minutes."]}}